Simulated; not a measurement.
{"formula": "Ca2Pt7GaSi3", "space_group": "I-4m2", "property": "orbital make-up of the electronic states", "method": {"name": "r²SCAN, with Löwdin's projections of the states", "program": "our DFT code", "known_error": "In our tests on 61 crystals, our DFT code and VASP agreed within 0.05 eV on a centre and 1 point on a share nine times in ten, but another choice of orbitals often changes a share by 10 to 60% of itself, and typically moves a centre by 0.1 eV, or by 0.3 for an early metal's d and 0.7 for a metal's p."}, "notes": ["Our DFT code projects the states on free atoms' orbitals, made orthogonal by Löwdin's method, and our own script averages over energy, so counts and shares are approximate.", "A shell's centre is the mean energy of the middle 80% of its filled states, over all its element's atoms, and its marks are the means around their 10% and 90% points. Its count includes its share of the bonds, so a formally empty shell has one too.", "Energies are from the Fermi level, and states are counted down to −12 eV, or −17 for Ga 4s, Ga 4p and Si 3p. A shell may have gaps between its marks, so its centre is a mean and needn't be a level. Weight in a distant band can pull a mark far out, and the centre too.", "Densities of states are of both spins, and are converged to about 5%, except beside narrow peaks and in dips. Those at the Fermi level are averaged over about 0.1 eV, so beside a steep edge they take in its tail.", "The rest of the states lies in shells that aren't named, such as most elements' outer s, or in no orbital, as between the atoms. Most metals' empty p shells aren't projected on, so their neighbours' counts and shares take in part of that weight.", "The empty d shell of Ca is projected on for the shares, and not for the counts.", "The d shell of Ca is wide enough to take in part of the neighbours' states, so its weight at the Fermi level can be too high.", "These states are calculated without spin–orbit coupling, which would split Pt 5d."], "values": {"filled_shells": {"Pt 5d": {"electrons_per_atom": 9.1, "centre_eV": -3.82, "lower_mark_eV": -6.1, "upper_mark_eV": -1.8}, "Ga 4s": {"electrons_per_atom": 1.3, "centre_eV": -6.85, "lower_mark_eV": -9.1, "upper_mark_eV": -1.0}, "Ga 4p": {"electrons_per_atom": 2.2, "centre_eV": -4.71, "lower_mark_eV": -7.6, "upper_mark_eV": -1.3}, "Si 3p": {"electrons_per_atom": 3.0, "centre_eV": -4.12, "lower_mark_eV": -6.7, "upper_mark_eV": -0.8}}, "states_at_the_fermi_level_per_eV_per_atom": 0.23, "mean_states_per_eV_per_atom_in_ranges_from_the_fermi_level": {"−1.5 to 0 eV": 0.42, "−0.3 to 0 eV": 0.2, "0 to 0.3 eV": 0.29, "0 to 1.5 eV": 0.37}, "shares_at_the_fermi_level_percent": {"Pt 5d": 35, "Si 3p": 33, "Ca 3d": 10, "Ga 4p": 5, "Ga 4s": 1, "the rest": 16}, "states_at_the_fermi_level_per_eV_per_atom_of_its_element": {"Ca 3d": 0.15, "Pt 5d": 0.15, "Ga 4s": 0.021, "Ga 4p": 0.14, "Si 3p": 0.33}}, "structure": {"cell": {"a": 4.021, "c": 27.582}, "sites": [["Ca", "4e", 0, 0, 0.3369], ["Pt", "2a", 0, 0, 0], ["Pt", "4e", 0, 0, 0.2059], ["Pt", "4f", 0, 0.5, 0.0721], ["Pt", "4f", 0, 0.5, 0.572], ["Ga", "2b", 0, 0, 0.5], ["Si", "2c", 0, 0.5, 0.25], ["Si", "4e", 0, 0, 0.1198]], "relaxed_in": "r²SCAN", "starting_structure": "a calculated one, made by putting other elements into a structure from the Materials Project or the Crystallography Open Database and relaxing it with the learned potential PET-OMat"}, "ground_state": {"method": "r²SCAN", "program": "our DFT code", "energy_above_hull_meV_per_atom": 63, "magnetic_order": "none"}, "notes_on_the_results": {"notes": ["Within 1.5 eV of the Fermi level the density of states, per eV and atom and averaged over about 0.1 eV, is highest (0.64) at −1.40 eV. Within 1.5 eV of the Fermi level it is lowest (0.19) at −0.20 eV."]}, "run_times": {"this_property": ["Our DFT code, r²SCAN single point with density of states, 2 runs (13 atoms, 9×9×9 k-mesh, 17×17×17 k-mesh for the density of states): 99 s to 1.7 min each on 16 vCPUs (AMD EPYC).", "Of these, the runs added for the analysis of the shells (methods run: r²SCAN) used 26 vCPU-minutes.", "Of these, the runs added for the analysis of the Fermi level (methods run: r²SCAN) used 27 vCPU-minutes.", "A calculation may also rest on runs that weren't added for it."]}}